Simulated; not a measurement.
{"series": "Nb in place of Si at the dislocations of 4H-SiC", "what_changes": "the dislocation", "about": "These values are gathered from the members' own records, and the series may have further members that aren't given here. A pair of members is compared in the methods that have both. The methods disagree on it if two put it in opposite orders, each by more than any stated margin, and it's otherwise too close to tell if one is within that margin. Signs are counted likewise. A percentage is null where the mean size is within the margin. Agreement between methods doesn't show that they're right.", "quantities": [{"quantity": "the binding energy at the best place found, with the Fermi level at mid-gap unless a note says otherwise, in eV (positive for attraction)", "methods_and_checks": ["Plane-wave PAW DFT, on periodic arrays of dislocations 1 to 4 nm apart. r²SCAN relaxed the structures, and the other methods are single points. This kind of calculation missed its small check against measurements. In Si, r²SCAN binds neutral O 44% and neutral B 90% more strongly than measured, and neutral Au 53% more weakly, though measurements average over sites. A weaker check of sites, mostly against images of nitride alloys, passed with 9 of 10: in eight cases in GaN, AlN and diamond (four from one experiment) r²SCAN puts the solute on the observed side of the core, as its size alone would, and in GaN it picks the dislocation that gathers more Al, but not the one that gathers more Mg. Binding energies in other hosts, and the charge levels, are unchecked."], "members": [{"member": "basal 30° Shockley partial (C core)", "note": "Its charge is 0 at the core and +1 in the perfect crystal. Its record lists doubts.", "r²SCAN": 1.45, "HSE06": 1.07, "dielectric-dependent r²SCAN hybrid": 1.4}, {"member": "basal 30° Shockley partial (Si core)", "note": "Its charge is +1 at the core and +1 in the perfect crystal.", "r²SCAN": 0.78, "HSE06": 0.75, "dielectric-dependent r²SCAN hybrid": 0.78}, {"member": "basal 90° Shockley partial (C core; double period)", "note": "Its charge is −1 at the core and +1 in the perfect crystal. Its record lists doubts.", "r²SCAN": 1.52, "HSE06": 1.14, "dielectric-dependent r²SCAN hybrid": 1.41}, {"member": "basal 90° Shockley partial (C core; single period)", "note": "Its charge is 0 at the core and +1 in the perfect crystal.", "r²SCAN": 1.81, "HSE06": 1.5, "dielectric-dependent r²SCAN hybrid": 1.74}, {"member": "basal 90° Shockley partial (Si core; double period)", "note": "Its charge is +1 at the core and +1 in the perfect crystal.", "r²SCAN": 1.06, "HSE06": 1.0, "dielectric-dependent r²SCAN hybrid": 1.05}, {"member": "basal 90° Shockley partial (Si core; single period)", "note": "Its charge is +1 at the core and +1 in the perfect crystal.", "r²SCAN": 0.88, "HSE06": 0.83, "dielectric-dependent r²SCAN hybrid": 0.88}, {"member": "Frank partial of vacancy type (C core)", "note": "Its charge is 0 at the core and +1 in the perfect crystal.", "r²SCAN": 2.19, "HSE06": 2.09, "dielectric-dependent r²SCAN hybrid": 2.2}, {"member": "Frank partial of vacancy type (Si core)", "note": "Its charge is +1 at the core and +1 in the perfect crystal.", "r²SCAN": 1.32, "HSE06": 1.28, "dielectric-dependent r²SCAN hybrid": 1.33}, {"member": "threading edge (a-type) dislocation", "note": "Its charge is 0 at the core and +1 in the perfect crystal. In r²SCAN the clean cell would itself take up charge at that Fermi level, so the neutral line isn't the true reference there. Its record lists other doubts.", "r²SCAN": 3.78, "HSE06": 3.7, "dielectric-dependent r²SCAN hybrid": 3.8}], "agreement": {"margin": 0.03, "all methods": {"on_each_member's_sign": {"agree": 9, "disagree": 0}, "on_each_pair's_order": {"agree": 33, "disagree": 2, "too_close_to_tell": 1}}, "HSE06 against r²SCAN": {"on_each_member's_sign": {"agree": 9, "disagree": 0}, "on_each_pair's_order": {"agree": 34, "disagree": 2}, "mean_difference": -0.159, "mean_absolute_difference_as_percent_of_the_mean_size": 9.7, "mean_absolute_difference_in_changes_between_members_as_percent_of_their_mean_size": 16.9}, "dielectric-dependent r²SCAN hybrid against r²SCAN": {"on_each_member's_sign": {"agree": 9, "disagree": 0}, "on_each_pair's_order": {"agree": 35, "disagree": 0, "too_close_to_tell": 1}, "mean_difference": -0.0222, "mean_absolute_difference_as_percent_of_the_mean_size": 1.9, "mean_absolute_difference_in_changes_between_members_as_percent_of_their_mean_size": 5.0}}}]}